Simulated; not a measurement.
{"formula": "BaO", "space_group": "P6_3/mmc", "property": "spin–orbit splittings at the band edges", "method": {"name": "r²SCAN with spin–orbit coupling", "program": "dft", "known_error": "In our tests on 11 semiconductors with no atom heavier than tellurium, r²SCAN's split-off energies were typically 5% under the measured ones (in Carrier and Wei, arXiv:cond-mat/0403409), while its gaps are usually too narrow, and its spin splittings have had only one test against measurement (Sakano et al., arXiv:1205.3005)."}, "notes": ["The bands, and so the gap, were made self-consistent with spin–orbit coupling, with no atom moved.", "The crystal has an inversion, which with time reversal keeps every level twofold, so no band's spins are split.", "The remaining notes are on the crystal's structure and ground state.", "A real form can lie above another if it is made at high pressure or temperature. DFT can also misrank two forms, as r²SCAN puts rutile above anatase, and hcp Co above bcc.", "The gap in r²SCAN is typically 20 to 30% too narrow, by our tests."], "structure": {"cell": {"a": 3.787, "c": 6.617}, "sites": [["Ba", "2c", "1/3", "2/3", 0.25], ["O", "2a", 0, 0, 0]], "relaxed_in": "r²SCAN", "starting_structure": "a calculated one from the Materials Project"}, "values": {"r²SCAN_gap_without_the_coupling_eV": 2.9, "r²SCAN_gap_with_the_coupling_eV": 2.9, "valence_top_at": "Γ", "conduction_bottom_at": "M", "valence_spin_splitting_meV": 0, "valence_spin_splitting_coefficient_α_eV_Å": 0, "conduction_spin_splitting_meV": 0, "conduction_spin_splitting_coefficient_α_eV_Å": 0}, "measured": ["Measured on BaO (Fm-3m): band gap 4.2 eV (single crystal).", "Measured on BaO (phase not stated): band gap 3.98 eV (2 K, direct, at X).", "Measured on BaO (cubic, Fm-3m): band gap 3.8 eV (300 K)."], "ground_state": {"method": "r²SCAN", "program": "dft", "energy_above_hull_meV_per_atom": 15, "magnetic_order": "none"}, "notes_on_the_results": {"notes": ["Without the coupling, neither edge is a threefold level that lies clear of the other bands, so no split-off energy is given.", "The remaining notes are on the crystal's structure and ground state.", "The crystal lies 15 meV per atom above another structure of this formula, a measured one (COD 9008599) in space group Fm-3m."]}, "run_times": {"this_property": ["r²SCAN+SOC single point with band energies (4 atoms, 144 k-points, with a search for the band edges): 27 s on 4 vCPUs (Intel Xeon)."]}}